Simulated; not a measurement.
{"formula": "Sc2WO6", "space_group": "P321", "property": "second-order optical susceptibility", "method": {"name": "r²SCAN perturbation theory to third order, for the electrons at low frequency with the ions held", "program": "The DFT code, with our own scripts for the figures over directions", "known_error": "In our tests on 17 crystals with gaps over 1.5 eV in r²SCAN, a main entry was typically 15% from the one measured with infrared light and at worst 3 times it, in NaNO₂, and small entries were far rougher."}, "notes": ["The response has local fields but no excitons, and keeps r²SCAN's own gap, which is about 3.5 eV on its k-mesh, though a mesh can miss the band edges.", "d is half of χ⁽²⁾, in Voigt's notation with x along a and z along c. Symmetry, and Kleinman's at low frequency, gives the entries that aren't listed, and all change sign in the inverted crystal.", "A powder's d is Kurtz and Perry's root mean square over orientations, which ignores phase matching. The largest d is a size, without its sign.", "The values leave out spin–orbit coupling.", "The remaining notes are on the crystal's structure and ground state.", "In a wide-gap oxide of Ti, V, Nb, Ta, Mo or W, the gap in r²SCAN is typically 0 to 15% below the measured edge of absorption, by our tests."], "structure": {"cell": {"a": 8.737, "c": 4.773}, "sites": [["Sc", "3e", 0.3665, 0, 0], ["Sc", "3f", 0.7027, 0, 0.5], ["W", "1a", 0, 0, 0], ["W", "2d", "1/3", "2/3", 0.4995], ["O", "6g", 0.0891, 0.2094, 0.2226], ["O", "6g", 0.1245, 0.5805, 0.2746], ["O", "6g", 0.2229, 0.4568, 0.7248]], "relaxed_in": "r²SCAN", "starting_structure": "a guess, made by putting other elements into another crystal's structure, and relaxing or resizing it with learned potentials"}, "values": {"powder_d_pm_per_V": 0.82, "largest_d_with_pump_and_harmonic_polarised_alike_pm_per_V": 1.19, "light_polarised_for_that_d": "along a", "d_pm_per_V": {"d11": -1.19}, "refractive_indices_for_light_polarised": {"across c": 2.24, "along c": 2.154}, "miller_ratio_pm_per_V": 0.014}, "ground_state": {"method": "r²SCAN", "program": "dft", "energy_above_hull_meV_per_atom": 0, "magnetic_order": "none"}, "notes_on_the_results": {"notes": ["Miller's ratio is the powder's d over the cube of the mean linear susceptibility. The run bounds its own numerical error at 0.01 pm/V in an entry of d."]}, "run_times": {"this_property": ["r²SCAN DFPT Raman tensors and χ⁽²⁾ with their ground state (27 atoms, 16 k-points, further k-points of its own for the field's response): 69 s on 16 vCPUs (AMD EPYC)."]}}